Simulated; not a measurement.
{"material": "amorphous SiO₂/largely crystalline HfO₂ with an oxide layer of 50% Li and 50% Sn, at 3.6×10¹⁴ cations/cm²", "family": "thinner and thicker dipole layers between amorphous silica and largely crystalline hafnia", "design": {"dopant": "Sn", "codopant": "Li", "share": 50, "cations": 4}, "added_cations_1e14_per_cm2": {"Li": 1.81, "Sn": 1.81}, "method": "Learned potentials made this structure. NEP89 quenched the two films, and PET-MAD relaxed them, and then, with every mass set to 25 u, melted the middle of the stack at 5000 K, held it at 3200 K for 4.5 ps, cooled it to 1400 K in 9 ps and then to 100 K, and relaxed it. r²SCAN at 500 eV (PAW, Γ point, dipole correction) then relaxed it for up to 12 steps, towards 0.12 eV/Å. Atoms tagged 0 stayed where the potentials put them, and those tagged 2 moved as one body. The undoped stacks' and crystalline oxides' values were calculated beforehand in the DFT code, with the same PAW files. A threshold shift is the vacuum step of a blank, which is the same stack with a layer of HfO₂, less this stack's. The blank's layer has as many cations as this one. What HSE06 adds to the blank is taken from a blank with eight. No cell was tested for whether bonds still join the silica to the hafnia.", "check_against_measurements": "At this dose the method failed its check. With La, Al and Y, mean shifts from the blank were 0.165 V off, where predicting no shift gives 0.166, though the three came out in the measured order. From the stack with no layer, which wasn't the check's zero, they were 0.05 V off. The measured values were interpolated or scaled from other doses, and the other elements and quantities are unchecked at this one. No measured shift was compared for Li. No measured shift was compared for Sn.", "limits": "There is no silicon channel, gate metal or fixed charge, and the layer was put at the interface by hand. The potentials have no explicit long-range electrostatics. PET-MAD's energies favour large dipoles more than r²SCAN's do, so it probably exaggerates differences between layers. The slab's free faces can set its gap. The melt's height is fixed by an assumed volume for each oxide, which the added thickness mostly repeats.", "note": "This is one small glass. Its step scatters from glass to glass by 0.6 to 1.2 V, depending on the layer, so only the mean of many is a prediction. A state's shares are as the DFT code divides it among the atoms, and another division would give other shares.", "zero_of_the_shifts": "The blank only adds HfO₂ to HfO₂, which should shift nothing, yet its vacuum step lies 0.21 ± 0.05 V from that of the stack with no layer, for an unknown cause. So the zero of these shifts is unsure by about that much, and those from the blank were mostly more negative than the measured ones.", "threshold_shift_of_all_cells_V": {"mean": -0.306, "standard_error": 0.077, "cells": 124, "mean_from_the_stack_with_no_layer": -0.094}, "r2SCAN": {"vacuum_step_hafnia_less_silica_eV": -0.592, "slab_gap_eV": 3.483, "highest_filled_state_shares": {"Si": 0.0, "O": 0.96, "Hf": 0.04, "Sn": 0.0, "Li": 0.0}, "lowest_empty_state_shares": {"Si": 0.0, "O": 0.44, "Hf": 0.52, "Sn": 0.03, "Li": 0.0}, "threshold_shift_V": -0.57, "largest_force_left_eV_per_angstrom": 0.092, "dopants": {"Li": {"effective_coordination_number": 4.36, "oxygen_bond_angstrom": 2.132, "share_of_its_oxygens_on_Si": 0.4, "share_of_its_oxygens_on_Hf": 0.7}, "Sn": {"effective_coordination_number": 4.95, "oxygen_bond_angstrom": 2.009, "share_of_its_oxygens_on_Si": 0.5, "share_of_its_oxygens_on_Hf": 0.7}}, "Si_O_Si_bridges": 41, "oxygens_on_one_Si": 14, "O_O_bonds": 0}, "structure_from_the_learned_potentials": {"cell_angstrom": [10.5, 10.5, 28.0], "elements": "Si Si O O Si O O Si O Si Si Si O O O O Si Si O O O O Si O O O O O Si O Si O O O O O Si O Si O Si O O O O O O O O O Si O Si Si Si Si O Si O O O O O Si Si O O O O O O Si O Hf O Hf O O O O O O O O O Hf O Hf Hf O O O O O O Hf Hf O Hf Hf O O O O O O Hf Hf O Hf Hf Hf O O Hf O Hf O O Hf O Hf O O Hf Hf O Hf O O O O O O Hf O O O O Hf O Hf O O Sn O Sn O O O Li Li O", "tags": "011000010001101000101101010110100101011010111000000101110001111011010101222121111121211212211212111121122221112122212222222212112221112211221111111111111", "positions_angstrom": [[4.136, 7.156, 6.643], [2.354, 0.076, 14.323], [7.53, 2.103, 11.022], [8.192, 3.64, 8.962], [0.783, 10.255, 6.295], [3.46, 0.611, 9.327], [5.888, 6.121, 8.862], [4.545, 6.197, 11.88], [10.328, 5.417, 8.24], [1.398, 2.364, 6.789], [1.23, 7.497, 6.214], [4.235, 7.96, 14.206], [7.617, 9.386, 10.786], [1.045, 3.868, 6.365], [1.948, 3.539, 9.8], [9.166, 0.664, 9.16], [3.33, 0.616, 7.72], [4.938, 7.411, 9.259], [3.785, 6.803, 13.148], [4.761, 0.127, 7.181], [2.664, 0.607, 15.822], [5.953, 5.503, 12.238], [5.347, 4.935, 7.84], [2.112, 9.078, 11.013], [4.253, 4.158, 8.749], [3.259, 9.256, 14.044], [7.31, 9.97, 7.396], [0.983, 6.819, 10.458], [8.673, 8.133, 10.675], [4.71, 5.647, 6.524], [8.471, 3.308, 10.498], [0.608, 2.029, 8.17], [0.932, 1.259, 5.66], [1.384, 1.044, 10.637], [3.703, 7.352, 8.202], [3.569, 5.25, 11.031], [5.804, 9.42, 7.464], [3.935, 2.745, 11.248], [7.576, 5.69, 12.342], [8.168, 1.87, 7.015], [0.861, 2.338, 9.766], [9.794, 10.191, 6.892], [7.251, 0.244, 14.742], [5.253, 1.878, 13.366], [0.905, 7.567, 13.1], [0.265, 6.257, 5.771], [1.03, 7.616, 7.844], [5.348, 8.243, 6.396], [2.071, 10.156, 7.314], [5.714, 8.797, 8.968], [7.937, 3.423, 7.388], [10.036, 2.79, 10.577], [8.584, 0.428, 7.638], [2.69, 0.045, 10.644], [3.479, 3.884, 10.176], [0.947, 8.056, 11.575], [6.418, 3.913, 7.211], [10.377, 4.962, 6.678], [2.784, 7.264, 5.786], [4.777, 7.491, 10.87], [10.012, 8.857, 11.321], [9.433, 0.799, 12.791], [2.658, 1.365, 13.353], [0.256, 6.779, 9.009], [4.004, 1.628, 12.427], [8.314, 4.555, 11.474], [2.973, 2.084, 7.09], [9.264, 7.498, 9.303], [0.846, 8.879, 5.444], [8.155, 5.79, 13.82], [8.918, 4.305, 6.433], [9.255, 2.59, 16.55], [3.678, 0.545, 22.492], [10.298, 7.542, 21.028], [6.164, 2.293, 20.728], [3.266, 7.414, 17.386], [6.162, 5.792, 20.736], [1.524, 7.124, 16.346], [5.404, 0.727, 18.886], [8.181, 2.076, 17.634], [5.753, 8.406, 13.858], [7.922, 7.064, 11.578], [0.912, 9.291, 20.736], [7.182, 4.5, 17.805], [0.91, 5.793, 20.742], [6.576, 6.297, 18.444], [9.644, 6.565, 16.057], [2.385, 2.293, 22.12], [0.206, 7.972, 15.012], [8.926, 4.041, 22.497], [8.887, 2.298, 20.533], [4.124, 7.291, 15.67], [8.56, 2.356, 15.059], [3.64, 2.3, 20.536], [4.872, 7.32, 18.721], [10.297, 4.043, 21.025], [4.203, 0.377, 17.299], [9.64, 4.168, 16.612], [7.948, 5.286, 15.733], [6.397, 2.617, 18.352], [6.162, 9.292, 20.733], [8.885, 8.824, 14.607], [10.43, 7.298, 18.757], [3.638, 9.291, 20.54], [3.676, 4.042, 22.495], [8.884, 5.792, 20.54], [2.384, 5.791, 22.125], [9.342, 0.357, 14.642], [0.821, 10.056, 14.314], [9.27, 8.99, 18.368], [2.384, 9.291, 22.124], [6.96, 8.858, 15.529], [8.926, 0.545, 22.487], [8.925, 7.542, 22.498], [7.633, 9.291, 22.121], [7.7, 7.719, 18.93], [10.301, 0.543, 21.02], [6.485, 4.041, 22.546], [3.635, 5.792, 20.538], [7.635, 2.293, 22.117], [3.675, 7.542, 22.493], [5.05, 0.543, 21.022], [6.487, 0.544, 22.546], [1.235, 4.041, 22.552], [0.433, 5.763, 17.559], [7.633, 5.791, 22.123], [2.757, 9.402, 17.782], [6.445, 2.154, 14.893], [1.238, 0.544, 22.546], [1.235, 7.544, 22.556], [6.485, 7.543, 22.549], [10.344, 0.227, 18.87], [7.849, 9.597, 17.194], [2.534, 1.816, 18.009], [5.047, 4.042, 21.021], [8.887, 9.289, 20.538], [6.531, 4.07, 15.097], [2.557, 5.425, 17.822], [0.913, 2.294, 20.733], [5.048, 7.54, 21.022], [5.429, 1.988, 16.639], [2.63, 3.592, 18.867], [6.882, 6.856, 16.447], [4.811, 3.874, 18.903], [1.196, 0.321, 17.392], [5.3, 9.513, 16.546], [8.706, 0.522, 11.046], [10.472, 1.53, 16.264], [0.017, 9.328, 16.657], [3.998, 0.184, 11.645], [6.404, 9.344, 18.578], [5.851, 9.062, 11.802], [0.67, 4.097, 18.852]]}, "structure_after_r2SCAN": {"cell_angstrom": [10.5, 10.5, 28.0], "elements": "Si Si O O Si O O Si O Si Si Si O O O O Si Si O O O O Si O O O O O Si O Si O O O O O Si O Si O Si O O O O O O O O O Si O Si Si Si Si O Si O O O O O Si Si O O O O O O Si O Hf O Hf O O O O O O O O O Hf O Hf Hf O O O O O O Hf Hf O Hf Hf O O O O O O Hf Hf O Hf Hf Hf O O Hf O Hf O O Hf O Hf O O Hf Hf O Hf O O O O O O Hf O O O O Hf O Hf O O Sn O Sn O O O Li Li O", "tags": "011000010001101000101101010110100101011010111000000101110001111011010101222121111121211212211212111121122221112122212222222212112221112211221111111111111", "positions_angstrom": [[4.136, 7.156, 6.643], [2.479, 0.194, 14.259], [7.566, 2.131, 11.048], [8.192, 3.64, 8.962], [0.783, 10.255, 6.295], [3.46, 0.611, 9.327], [5.888, 6.121, 8.862], [4.581, 6.218, 11.902], [10.328, 5.417, 8.24], [1.398, 2.364, 6.789], [1.23, 7.497, 6.214], [4.361, 8.073, 14.174], [7.65, 9.445, 10.77], [1.045, 3.868, 6.365], [1.967, 3.563, 9.812], [9.166, 0.664, 9.16], [3.33, 0.616, 7.72], [4.938, 7.411, 9.259], [3.874, 6.872, 13.178], [4.761, 0.127, 7.181], [2.821, 0.771, 15.731], [5.993, 5.525, 12.255], [5.347, 4.935, 7.84], [2.137, 9.098, 10.965], [4.253, 4.158, 8.749], [3.362, 9.352, 14.013], [7.31, 9.97, 7.396], [0.995, 6.819, 10.448], [8.683, 8.176, 10.636], [4.71, 5.647, 6.524], [8.492, 3.337, 10.501], [0.608, 2.029, 8.17], [0.932, 1.259, 5.66], [1.406, 1.071, 10.638], [3.703, 7.352, 8.202], [3.593, 5.245, 11.084], [5.804, 9.42, 7.464], [4.045, 2.744, 11.158], [7.615, 5.756, 12.308], [8.168, 1.87, 7.015], [0.883, 2.36, 9.765], [9.794, 10.191, 6.892], [7.392, 0.416, 14.63], [5.349, 1.952, 13.308], [1.003, 7.626, 13.064], [0.265, 6.257, 5.771], [1.03, 7.616, 7.844], [5.348, 8.243, 6.396], [2.071, 10.156, 7.314], [5.714, 8.797, 8.968], [7.937, 3.423, 7.388], [10.054, 2.822, 10.554], [8.584, 0.428, 7.638], [2.714, 0.074, 10.655], [3.501, 3.908, 10.179], [0.981, 8.079, 11.537], [6.418, 3.913, 7.211], [10.377, 4.962, 6.678], [2.784, 7.264, 5.786], [4.782, 7.49, 10.863], [10.032, 8.855, 11.306], [9.581, 0.881, 12.733], [2.75, 1.47, 13.268], [0.256, 6.779, 9.009], [4.11, 1.671, 12.368], [8.346, 4.592, 11.467], [2.973, 2.084, 7.09], [9.284, 7.53, 9.273], [0.846, 8.879, 5.444], [8.288, 5.959, 13.737], [8.918, 4.305, 6.433], [9.444, 2.788, 16.418], [3.908, 0.823, 22.379], [10.528, 7.82, 20.916], [6.394, 2.571, 20.616], [3.436, 7.657, 17.355], [6.392, 6.07, 20.623], [1.702, 7.368, 16.276], [5.602, 0.977, 18.777], [8.351, 2.301, 17.501], [5.858, 8.541, 13.767], [7.861, 7.1, 11.458], [1.143, 9.569, 20.623], [7.395, 4.745, 17.699], [1.14, 6.071, 20.629], [6.77, 6.538, 18.357], [9.805, 6.762, 16.018], [2.615, 2.571, 22.008], [0.351, 8.137, 14.954], [9.157, 4.319, 22.384], [9.117, 2.576, 20.42], [4.322, 7.459, 15.662], [8.731, 2.512, 14.945], [3.87, 2.578, 20.424], [5.091, 7.601, 18.619], [10.528, 4.321, 20.913], [4.386, 0.616, 17.212], [9.834, 4.356, 16.476], [8.114, 5.476, 15.668], [6.583, 2.853, 18.233], [6.393, 9.57, 20.62], [9.018, 8.977, 14.551], [10.643, 7.579, 18.659], [3.869, 9.569, 20.427], [3.906, 4.32, 22.382], [9.115, 6.07, 20.427], [2.614, 6.069, 22.012], [9.489, 0.501, 14.61], [0.952, 10.184, 14.215], [9.443, 9.244, 18.27], [2.614, 9.569, 22.011], [7.095, 9.04, 15.439], [9.157, 0.823, 22.374], [9.155, 7.82, 22.386], [7.863, 9.569, 22.008], [7.892, 7.964, 18.834], [10.531, 0.821, 20.907], [6.715, 4.319, 22.433], [3.865, 6.07, 20.426], [7.865, 2.571, 22.004], [3.905, 7.82, 22.381], [5.281, 0.821, 20.909], [6.718, 0.822, 22.434], [1.465, 4.319, 22.44], [0.621, 6.01, 17.491], [7.863, 6.069, 22.011], [2.921, 9.649, 17.729], [6.607, 2.332, 14.778], [1.468, 0.822, 22.434], [1.465, 7.822, 22.443], [6.715, 7.821, 22.436], [10.533, 0.497, 18.763], [8.024, 9.822, 17.068], [2.729, 2.072, 17.892], [5.277, 4.32, 20.908], [9.117, 9.567, 20.425], [6.715, 4.24, 15.003], [2.745, 5.682, 17.764], [1.143, 2.572, 20.62], [5.278, 7.818, 20.91], [5.605, 2.202, 16.524], [2.837, 3.833, 18.776], [7.066, 7.07, 16.352], [5.025, 4.136, 18.775], [1.384, 0.547, 17.306], [5.457, 9.733, 16.464], [8.756, 0.56, 11.053], [10.659, 1.725, 16.154], [0.171, 9.57, 16.549], [4.052, 0.202, 11.623], [6.562, 9.56, 18.47], [5.91, 9.099, 11.792], [0.869, 4.348, 18.755]]}, "run_times": ["melt and quench of 2 cells with the learned potential PET-MAD, 64 runs (153 atoms): 2,410 to 6,810 s each on 4 vCPUs (AMD EPYC, Intel Xeon).", "r²SCAN relaxation, 128 runs (153 atoms): 100 to 807 s each on 16 vCPUs (AMD EPYC, Intel Xeon).", "HSE06 single point, 4 runs (153 atoms): 536 to 932 s each on 16 vCPUs (AMD EPYC, Intel Xeon)."]}